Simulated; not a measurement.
{"formula": "C5H4CuNS", "space_group": "C2/c", "property": "Bader charges", "method": {"name": "r²SCAN+rVV10, with Bader's analysis of the density", "program": "our DFT code", "known_error": "In our tests on over 100 crystals, our DFT code's and VASP's mean charges of an element differed by 0.01 e in the median, and by about 0.3 e at most, in perchlorates, where our DFT code's match a calculation with all the electrons."}, "notes": ["Sites are numbered by element in the order of the structure's list, and are given only where an element's atoms differ by 0.05 e or more.", "A Bader charge is not an oxidation state: in a salt it's usually smaller, and in an alloy it also counts how the atoms share the space.", "Our own script averages the atoms' charges, and gives any maximum of the density on a bond between two like atoms of a non-metal or metalloid to those atoms.", "The remaining notes are on the crystal's structure and ground state.", "r²SCAN+rVV10 puts Cu's and Ag's filled d levels too high, so such a compound's gap is typically 0.6 to 1.1 eV too narrow, and can close."], "caution": "The crystal's structure or ground state is in some doubt; see the notes after the results.", "structure": {"cell": {"a": 18.068, "b": 10.522, "c": 11.233, "beta": 129.39}, "sites": [["N", "4e", 0, 0.0908, 0.25], ["N", "8f", 0.1635, 0.3229, 0.6824], ["H", "8f", 0.0501, 0.1554, 0.982], ["H", "8f", 0.0509, 0.0792, 0.4744], ["H", "8f", 0.174, 0.3874, 0.051], ["H", "8f", 0.1659, 0.4133, 0.5214], ["H", "8f", 0.1809, 0.1801, 0.3876], ["H", "8f", 0.1761, 0.2223, 0.8521], ["Cu", "4e", 0, 0.2776, 0.25], ["Cu", "8f", 0.0434, 0.4138, 0.6106], ["C", "4e", 0, 0.8222, 0.25], ["C", "8f", 0.0277, 0.0237, 0.3745], ["C", "8f", 0.0277, 0.1072, 0.8788], ["C", "8f", 0.1654, 0.2968, 0.2146], ["C", "8f", 0.2079, 0.323, 0.1475], ["C", "8f", 0.2109, 0.2063, 0.3328], ["C", "8f", 0.2043, 0.3478, 0.618], ["C", "8f", 0.209, 0.2392, 0.7996], ["S", "4e", 0, 0.657, 0.25], ["S", "8f", 0.0603, 0.372, 0.1549]], "relaxed_in": "r²SCAN+rVV10", "starting_structure": "a measured one from the Crystallography Open Database"}, "values": {"mean_charges_e": {"N": -1.33, "H": 0.07, "Cu": 0.58, "C": 0.16, "S": -0.34}, "charges_of_unlike_sites_e": {"C1": -0.19, "C2": 0.5, "C3": -0.02, "C4": -0.18, "C5": -0.01, "C6": -0.01, "C7": 0.51, "C8": 0.51}, "mean_basin_volumes_Å3": {"N": 13.6, "H": 6.0, "Cu": 14.2, "C": 10.8, "S": 22.4}}, "ground_state": {"method": "r²SCAN+rVV10", "program": "our DFT code", "energy_above_hull_meV_per_atom": 215, "magnetic_order": "none"}, "notes_on_the_results": {"notes": ["The basins leave out 7% of the cell, where the density is under 0.001 electrons per bohr³.", "The remaining notes are on the crystal's structure and ground state.", "Its volume ends 5% smaller than in the measured structure from which it began."]}, "run_times": {"this_property": ["Our DFT code, r²SCAN+rVV10 single point with Bader charges (72 atoms, 48 k-points): 78 s on 16 vCPUs (AMD EPYC)."]}}